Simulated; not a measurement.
{"formula": "Ba2VO(PO4)2", "space_group": "C2/c", "property": "lattice thermal conductivity", "of": {"temperature_K": 300}, "method": {"name": "the phonons' Boltzmann equation with three-phonon, four-phonon and isotope scattering but none by spins, and wave-like tunnelling between branches, on forces from r²SCAN+U", "program": "The DFT code, phono3py 4.13 and FourPhonon 1.3, with our own scripts for the force constants", "known_error": "In our test of r²SCAN near 300 K on 7 crystals with such strongly damped phonons, it was typically a factor of 1.4 from the measured value, and mostly too low. None of those was a metal or a magnet, or held hydrogen."}, "notes": ["The conductivity is a mean over directions, for the perfect lattice as it is at 0 K, whether or not that survives to this temperature.", "The force constants were fitted to the forces in 70 randomly displaced supercells, with Born charges found by perturbation theory with PBEsol+U, on the crystal as relaxed in that, with a U of 2.4 eV on V.", "The forces are those of the ferromagnetic state that was calculated, at 0 K. Heat that the spins carry is left out, and so is their scattering of phonons. That scattering would lower the lattice's part, above all where the spins are disordered. In our test at 300 K, MnF₂, MnO and MnTe, and NiO and Fe₂O₃ with a U, came out at 0.7 to 1.4 times their measured conductivities, but Cr₂O₃ at 3.4 times.", "The strongest bonds set the cubic forces' share, which says little of a loosely held atom.", "The carriers' medians are weighted by the heat that each mode carries, and that of the free path needn't be the product of the other two. These medians follow whichever modes still carry the heat, so more scattering can raise them.", "The carriers' speed along a direction is only its part that way, and the figures that name no direction are of the mean.", "Branches are counted from the lowest at each wavevector.", "The phonons' mesh has 210 wavevectors, and a listed mode's share of the heat is that of all its equivalent wavevectors together. The modes nearest Γ also stand for the longer waves that the mesh misses, so their shares, and those of the lowest frequencies, depend on the mesh. The four-phonon rates are sampled at random, so the lifetime and share of a mode that is scattered mostly that way can be far off.", "Tunnelling between branches is in the conductivity, and is left out of the shares of the heat and of the medians.", "The heat capacity and the diffusivity too are the vibrations' alone.", "Wavevectors q are in the reciprocal axes of the conventional cell.", "The remaining notes are on the crystal's structure and ground state.", "A measured crystal that otherwise matches it is reported with a distortion to a lower symmetry, which the calculated one lacks.", "r²SCAN+U can choose the wrong magnetic order, or give one to a crystal that really has none.", "A U can give moments to a compound with one d electron that really has none, as it does the metal SrVO₃, and VO₂, whose ions really pair."], "caution": "Some of these results are doubtful; see the notes after them.", "structure": {"cell": {"a": 17.633, "b": 5.483, "c": 9.453, "beta": 110.28}, "sites": [["Ba", "8f", 0.1628, 0.0183, 0.3271], ["V", "4e", 0, 0.5655, 0.25], ["P", "8f", 0.1306, 0.4687, 0.5743], ["O", "4e", 0, 0.8626, 0.25], ["O", "8f", 0.0557, 0.4008, 0.4351], ["O", "8f", 0.1037, 0.4867, 0.7149], ["O", "8f", 0.1693, 0.2901, 0.0581], ["O", "8f", 0.1909, 0.2571, 0.6016]], "relaxed_in": "r²SCAN+U (U = 1 eV on V)", "starting_structure": "a measured one from the Crystallography Open Database"}, "values": {"conductivity_W_per_m_K": 1.2, "conductivity_by_axis_W_per_m_K": {"a": 1.3, "b": 0.77, "c": 1.7}, "principal_conductivities_W_per_m_K": [0.77, 1.0, 1.7], "isotopically_pure_conductivity_W_per_m_K": 1.2, "conductivity_in_100_nm_grains_W_per_m_K": 1.0, "conductivity_by_axis_within_one_100_nm_grain_W_per_m_K": {"a": 1.1, "b": 0.7, "c": 1.5}, "frequency_below_which_heat_is_carried_in_100_nm_grains_cm-1": {"50%": 61, "90%": 429}, "percent_of_heat_by_the_lowest_three_branches_in_100_nm_grains": 44, "lattice_thermal_diffusivity_mm2_per_s": 0.63, "isochoric_heat_capacity_MJ_per_m3_K": 1.87, "heat_carriers": {"median_free_path_nm": 7.0, "median_speed_km_per_s": 2.2, "median_lifetime_ps": 2.8, "percent_of_heat_capacity_that_carries_half_the_heat": 0.88}, "heat_carriers_along_the_best_direction": {"median_speed_km_per_s": 1.9, "median_lifetime_ps": 1.4, "percent_of_heat_capacity_that_carries_half_the_heat": 1.4}, "heat_carriers_along_the_worst_direction": {"median_speed_km_per_s": 1.7, "median_lifetime_ps": 3.0, "percent_of_heat_capacity_that_carries_half_the_heat": 0.36}, "frequency_below_which_heat_is_carried_cm-1": {"50%": 48, "90%": 396}, "percent_of_heat_by_frequency_cm-1": {"0 to 50": 53, "50 to 100": 15, "100 to 150": 5, "150 to 200": 2, "200 to 250": 5, "250 to 300": 4, "300 to 350": 1, "350 to 400": 5, "400 to 450": 2, "450 to 500": 4, "over 500": 4}, "percent_of_heat_by_branch": {"1": 18, "2": 21, "3": 10, "4": 10, "5": 1, "6": 1, "7 to 84": 39}, "modes_that_carry_the_most_heat": [{"branch": 4, "at": "q = (1/3, 0, −1/5)", "equivalent_wavevectors": 2, "frequency_cm-1": 47, "speed_km_per_s": 5.3, "lifetime_ps": 13, "percent_of_heat": 6.7}, {"branch": 2, "at": "q = (1/3, 0, 0)", "equivalent_wavevectors": 2, "frequency_cm-1": 20, "speed_km_per_s": 3.0, "lifetime_ps": 33, "percent_of_heat": 4.8}, {"branch": 2, "at": "q = (0, 0, 1/5)", "equivalent_wavevectors": 2, "frequency_cm-1": 24, "speed_km_per_s": 3.0, "lifetime_ps": 20, "percent_of_heat": 3.4}, {"branch": 1, "at": "q = (0, 1/7, 1/5)", "equivalent_wavevectors": 4, "frequency_cm-1": 28, "speed_km_per_s": 2.2, "lifetime_ps": 17, "percent_of_heat": 2.9}, {"branch": 3, "at": "q = (0, 0, 1/5)", "equivalent_wavevectors": 2, "frequency_cm-1": 36, "speed_km_per_s": 4.6, "lifetime_ps": 7.6, "percent_of_heat": 2.9}, {"branch": 3, "at": "q = (1/3, 0, 0)", "equivalent_wavevectors": 2, "frequency_cm-1": 34, "speed_km_per_s": 5.0, "lifetime_ps": 6.2, "percent_of_heat": 2.5}, {"branch": 1, "at": "q = (0, 1/7, 0)", "equivalent_wavevectors": 2, "frequency_cm-1": 19, "speed_km_per_s": 2.2, "lifetime_ps": 17, "percent_of_heat": 1.9}, {"branch": 2, "at": "q = (1/3, 1/7, 0)", "equivalent_wavevectors": 4, "frequency_cm-1": 30, "speed_km_per_s": 2.7, "lifetime_ps": 6.7, "percent_of_heat": 1.8}], "heat_capacity_weighted_anharmonic_linewidth_percent_of_frequency": 4.4, "cubic_forces_at_classical_thermal_displacements_percent_of_harmonic": 14, "four_phonon_percent_of_heat_carrying_phonons_scattering": 20, "tunnelling_percent_of_conductivity": 28}, "ground_state": {"method": "r²SCAN+U", "program": "dft", "energy_above_hull_meV_per_atom": 0, "magnetic_order": "ferromagnetic", "kind_of_order_is_decided_in_this_method": false}, "notes_on_the_results": {"notes": ["The direction of the lowest principal value lies along b.", "The conductivity would be 22% higher without four-phonon scattering, and unchanged in the relaxation-time approximation.", "Our own correction for the longest sound waves, which phono3py's mesh samples poorly, gives 11% of the conductivity.", "The grains' walls are taken to scatter every phonon. The conductivity in grains includes 0.33 W/(m K) of tunnelling, which was calculated again with the walls' scattering added to the modes' widths. The values by axis within one grain include tunnelling.", "Tunnelling isn't calculated again for the mean values without four-phonon scattering and with one isotope of each element, but is held at 0.32 W/(m K).", "By the fitted force constants, the lowest optical mode at Γ is 41 cm⁻¹, with 72% of its kinetic energy on Ba and 19% on O; and the lowest mode of the waves that double the cell, at the zone-boundary point q = (1, 0, 0), is 36 cm⁻¹, moving the atoms mostly along b, with 49% of its kinetic energy on Ba, 28% on O and 13% on P. Under 40 cm⁻¹ the fit can be off by tens of cm⁻¹, and can hide a weak instability. A mode can be low because its atoms are heavy, so these shares needn't show which atom is held most loosely.", "At 300 K its phonons are strongly damped. Heat then also shifts their frequencies, which is left out, and can change the value by a third or more.", "A separate calculation of its harmonic spectrum, by frozen waves, found no imaginary mode at its own wavevectors.", "The remaining notes are on the crystal's structure and ground state.", "The crystal's relaxation began in space group C2 with 28 atoms in the primitive cell, and ended within 0.03 Å of the higher symmetry of space group C2/c.", "The magnetic order is undecided, since the lowest states are too close to rank with confidence."]}, "run_times": {"this_property": ["Drawing of randomly displaced supercells: 4 s on 4 vCPUs (AMD EPYC).", "r²SCAN+U single point, 74 runs (spin-polarised): from 20 s (84 atoms, 3 k-points) to 74 s (140 atoms, 4 k-points) on 16 vCPUs (AMD EPYC), summing to 52 min.", "PBEsol+U single point, 2 runs (28 atoms, 24 k-points, spin-polarised): 23 to 35 s each on 4 vCPUs (AMD EPYC).", "PBEsol+U single point (28 atoms, 108 k-points, spin-polarised): 34 s on 16 vCPUs (AMD EPYC).", "PBEsol+U search for the lowest filling of the orbitals (28 atoms, 9 k-points, spin-polarised, light settings): 15 s on 4 vCPUs (AMD EPYC).", "PBEsol+U relaxation (28 atoms, 24 k-points, spin-polarised, 7 steps): 20 s on 16 vCPUs (AMD EPYC).", "PBEsol+U single point with band energies, 2 runs (28 atoms, 108 k-points, spin-polarised): 31 s (bands at 25 k-points) and 39 s (bands at 66 k-points) on 16 vCPUs (AMD EPYC).", "PBEsol+U DFPT permittivity and Born charges with their ground state (28 atoms, 36 k-points, further k-points of its own for the field's response, spin-polarised): 68 s on 16 vCPUs (AMD EPYC).", "phono3py and FourPhonon, phonon Boltzmann transport with three-phonon scattering and randomly sampled four-phonon processes, after a fit of force constants to given forces (28 atoms, 210 three-phonon q-points): 9.7 min on 16 vCPUs (AMD EPYC).", "Together these used 18 vCPU-hours."]}}